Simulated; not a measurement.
{"formula": "BaAg2SnTeSe3", "space_group": "P1", "property": "large polarons", "method": {"name": "r²SCAN+rVV10, by Fröhlich's model and Feynman's solution of it, from the band masses, the Born charges and the vibrations at Γ, with the response to a field in r²SCAN", "program": "dft", "known_error": "In our tests on six simple semiconductors and halides, the electrons' coupling lay within 20% of the value that follows from measurements in five (listed by Devreese, arXiv:cond-mat/0004497) and was half of it in CuCl (whose measured phonon we took from memory), and holes, edges of d or f bands and compounds of Pb, Bi or Po weren't tested."}, "notes": ["Spin–orbit coupling is left out. Where an edge is made of the levels of Sn or Te or Se, other than s levels, it can change that carrier's mass severalfold, and the other values change with the mass.", "Masses are in electron masses, at the polar phonons' energy from each band edge, and α is the Fröhlich coupling. The model leaves out short-range forces, which can trap a carrier whatever its α.", "Here k is in the reciprocal vectors of the cell that is given.", "The remaining notes are on the crystal's structure and ground state.", "r²SCAN+rVV10 puts Cu's and Ag's filled d levels too high, so such a compound's gap is typically 0.6 to 1.1 eV too narrow, and can close."], "caution": "Some of these results are doubtful; see the notes after them.", "structure": {"cell": {"a": 6.677, "b": 6.653, "c": 6.817, "alpha": 114.74, "beta": 111.59, "gamma": 101.14}, "sites": [["Ag", "1a", 0, 0, 0], ["Ag", "1a", 0.3322, 0.3687, -0.0003], ["Ba", "1a", 0.6723, 0.1804, 0.4763], ["Sn", "1a", 0.1966, 0.7089, 0.5165], ["Te", "1a", 0.8056, 0.3228, 0.0826], ["Se", "1a", 0.1681, 0.0848, 0.5194], ["Se", "1a", 0.2069, 0.7188, 0.8975], ["Se", "1a", 0.554, 0.6612, 0.4856]], "relaxed_in": "r²SCAN+rVV10", "starting_structure": "a calculated one from the Open Quantum Materials Database"}, "values": {"electron_frohlich_coupling": null, "electron_polaron_binding_meV": null, "electron_polaron_mass_m_e": null, "hole_frohlich_coupling": null, "hole_polaron_binding_meV": null, "hole_polaron_mass_m_e": null, "mean_longitudinal_polar_phonon_meV": null}, "ground_state": {"method": "r²SCAN+rVV10", "program": "dft", "energy_above_hull_meV_per_atom": 27, "magnetic_order": "none"}, "notes_on_the_results": {"notes": ["A polar vibration is so soft that the coupling depends on small errors in the forces. The lowest polar one lies at 26 cm⁻¹, and its kinetic energy is 75% Ag. Adding (2.5 meV)² to the square of each vibration's energy changes the coupling by more than our limit of 8%.", "ε∞ is 7.75 and ε₀ is 14.7, and 1/ε∞ − 1/ε₀, as a mean over directions, is 0.0604. The longitudinal polar modes that screen most lie between 5 and 30 meV. One mean stands for them only roughly. Of all this, only ε∞ counts as a value.", "Electrons, at the zone-boundary point k = (0.5, 0.5, −0.5): the conductivity mass is 0.43, and α uses ⟨√m⟩² = 0.44. Summed over the polar modes, α is 1.37, and with a mean phonon of 13 meV the length √(ħ/2mω) is 26.1 Å. The polaron is bound by 18.0 meV, and its mass is 0.55. Another valley at Γ, 0.08 eV further from the gap, is left out. None of these numbers for the electrons counts as a value, since they rest on that soft vibration.", "Holes, at the zone-boundary point k = (0.5, 0.5, −0.5): the conductivity mass is 0.35, and α uses ⟨√m⟩² = 0.36. Summed over the polar modes, α is 1.24, and with a mean phonon of 13 meV the length √(ħ/2mω) is 28.4 Å. The polaron is bound by 16.3 meV, and its mass is 0.44. None of these numbers for the holes counts as a value, since they rest on that soft vibration.", "With so narrow a calculated gap, ε∞ and a light band's mass can be far off, and the polarons' values with them."]}, "run_times": {"this_property": ["r²SCAN+rVV10 finite-difference Γ-point phonons with their ground state (8 atoms, 180 k-points): 8.3 min on 16 vCPUs (Intel Xeon).", "r²SCAN DFPT permittivity and Born charges with their ground state (8 atoms, 180 k-points, further k-points of its own for the field's response): 5.4 min on 16 vCPUs (Intel Xeon).", "r²SCAN+rVV10 single point with band energies (8 atoms, 100 k-points, bands at 189 k-points): 23 s on 16 vCPUs (Intel Xeon).", "r²SCAN+rVV10 single point with band energies, 3 runs (8 atoms, 100 k-points, bands at 7 k-points): 31 to 35 s each on 4 vCPUs (Intel Xeon), summing to 97 s.", "Together these used 3.9 vCPU-hours."]}}